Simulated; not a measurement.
{"formula": "RbK2InSb2", "space_group": "Ibam", "property": "Mössbauer parameters", "of": {"nucleus": "121Sb"}, "method": {"name": "r²SCAN+rVV10", "program": "dft", "known_error": "In our tests its isomer shifts missed 16 measured ones by 0.5 mm/s on average, and its quadrupole couplings missed 83 measured ones of various elements, three of them Sb's, by 10% in the median."}, "notes": ["The parameters are for atoms at rest. Velocities are for the γ ray of 37.13 keV. The coupling is eQVzz, for the ground level's tabulated quadrupole moment Q of −543 mb (Stone, IAEA, INDC(NDS)-0833, 2021).", "The isomer shift is against InSb, from the density at the nucleus by a straight line that is fitted to the measured shifts of 16 sites. In our tests that line put InSb itself at +0.47 mm/s, and not at zero. How well it ranks similar crystals hasn't been tested.", "Spin–orbit coupling is left out, which can move the gradients at and beside In and Sb. In our tests it moved some heavy elements' by next to nothing, and Bi's in Bi₂Se₃ by over half.", "The remaining notes are on the crystal's structure and ground state.", "Without spin–orbit coupling, a narrow gap in r²SCAN+rVV10 of a compound of Sb, Te, Hg or Tl can be too wide as well as too narrow.", "With spin–orbit coupling a gap in r²SCAN+rVV10 is usually too narrow, so it needn't be nearer the real one than the gap without."], "structure": {"cell": {"a": 8.885, "b": 14.828, "c": 7.457}, "sites": [["Rb", "4a", 0, 0, 0.25], ["K", "8j", 0.1816, 0.3227, 0], ["In", "4b", 0.5, 0, 0.25], ["Sb", "8j", 0.188, 0.6001, 0]], "relaxed_in": "r²SCAN+rVV10", "starting_structure": "a calculated one from the Open Quantum Materials Database"}, "values": {"sites": {"Sb": {"isomer_shift_mm_per_s": 0.42, "quadrupole_coupling_mm_per_s": 10.47, "Vzz_1e21_V_per_m2": -23.9, "asymmetry": 0.28, "Vzz_axis": "at 89° to its shortest bond (to In)"}}}, "ground_state": {"method": "r²SCAN+rVV10", "program": "dft", "energy_above_hull_meV_per_atom": 24, "magnetic_order": "none"}, "notes_on_the_results": {"notes": ["By Löwdin's projections, Sb's valence shell holds 1.65 s and 4.22 p electrons, of which the p orbital along the axis of Vzz holds 1.66 electrons, and the two across it 1.28 each on average. These counts move charge from anions to cations, so they compare only between sites with like neighbours, and to about 0.03 electron. In our tests such counts followed large changes of a gradient, but not always those of about 10%. In a few test crystals an s electron was worth about −19 mm/s of shift, and a p electron +1."]}, "run_times": {"this_property": ["r²SCAN+rVV10 single point with electric field gradients (12 atoms, 75 k-points): 22 s on 4 vCPUs (Intel Xeon).", "r²SCAN+rVV10 single point (12 atoms, 75 k-points): 30 s on 4 vCPUs (Intel Xeon).", "Together these used 3.5 vCPU-minutes."]}}